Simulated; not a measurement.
{"formula": "V6GaSb", "space_group": "Pm-3", "property": "a calculation that gave no result", "of": {"calculation": "the spins' linear response", "settings": {"transition": "Curie", "functional": "r2SCAN"}}, "method": {"name": "the spins' linear response, for the crystal as relaxed in r²SCAN", "program": "dft"}, "notes": ["The remaining notes are on the crystal's structure and ground state.", "r²SCAN can give a metal moments that are too large, or that the real one lacks, and can choose the wrong order."], "caution": "The crystal's structure or ground state is in some doubt; see the notes after the results.", "structure": {"cell": {"a": 4.845}, "sites": [["V", "6f", 0.2419, 0, 0.5], ["Ga", "1a", 0, 0, 0], ["Sb", "1b", 0.5, 0.5, 0.5]], "relaxed_in": "r²SCAN", "starting_structure": "a calculated one from the Materials Project"}, "ground_state": {"method": "r²SCAN", "program": "dft", "energy_above_hull_meV_per_atom": 47, "magnetic_order": "ferrimagnetic"}, "notes_on_the_results": {"notes": ["The calculation in r²SCAN gave no ordering temperature. The response couldn't be completed, as happens where a moment dies on the finer mesh or the state is unstable, so there are no values.", "The remaining notes are on the crystal's structure and ground state.", "In its magnetic order, a distortion strains the crystal by up to 0.5% and shifts atoms by up to 0.02 Å, which is averaged out in the structure that is given."]}, "run_times": {"this_calculation": ["r²SCAN single point (16 atoms, 64 k-points, spin-polarised, light settings): 19 s on 4 vCPUs (AMD EPYC).", "r²SCAN single point with exchange couplings, stopped by an error (16 atoms, 432 k-points, spin-polarised): 54 min on 16 vCPUs (AMD EPYC).", "Together these used 14 vCPU-hours."]}}